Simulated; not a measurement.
{"formula": "Li2FeSiO4", "space_group": "P2_1/c", "property": "altermagnetism and spin splitting", "method": {"name": "r²SCAN+U (U = 2.5 eV on Fe)", "program": "dft", "known_error": "Its classing of a given order agreed with a second analysis for all 137 antiferromagnets in our tests, so it is as sure as the calculated order and structure."}, "notes": ["The remaining notes are on the crystal's structure and ground state.", "In our tests on oxides, the gap in r²SCAN with a U missed measured ones by 0.5 eV on average, and was about as often too wide as too narrow.", "r²SCAN+U can choose the wrong magnetic order, or give one to a crystal that really has none."], "caution": "The crystal's structure or ground state is in some doubt; see the notes after the results.", "values": {"is_altermagnet": false, "largest_spin_moment_within_a_sphere_μB": 3.33, "best_other_order_less_best_altermagnet_meV_per_magnetic_atom": -3.7}, "structure": {"cell": {"a": 8.213, "b": 5.013, "c": 10.598, "beta": 130.09}, "sites": [["Li", "4e", 0.0016, 0.1921, 0.0863], ["Li", "4e", 0.4949, 0.2083, 0.3286], ["Fe", "4e", 0.2497, 0.2001, 0.4608], ["Si", "4e", 0.2493, 0.6914, 0.2913], ["O", "4e", 0.0333, 0.7016, 0.6132], ["O", "4e", 0.2481, 0.7154, 0.9388], ["O", "4e", 0.252, 0.1346, 0.7857], ["O", "4e", 0.4582, 0.6897, 0.8222]], "relaxed_in": "r²SCAN+U (U = 2.5 eV on Fe)", "starting_structure": "a calculated one from the Materials Project"}, "ground_state": {"method": "r²SCAN+U", "program": "dft", "energy_above_hull_meV_per_atom": 0, "magnetic_order": "antiferromagnetic"}, "notes_on_the_results": {"notes": ["In the calculated order, spins are parallel out to 4.15 Å, and opposed in half of the Fe–Fe pairs at 4.41 Å and in all at 4.71 Å. The real crystal's pattern can be another.", "It isn't an altermagnet, since a translation takes one spin's atoms to the other's, which makes the two spins' bands the same at every k-point. Of the orders that were searched, the best altermagnet lies 3.7 meV per Fe higher. That compares the best order of each sort on the structure and k-points of the search's rougher runs, and so leaves out what each gains by relaxing.", "The remaining notes are on the crystal's structure and ground state.", "The lowest calculated mixture of competing phases rests on the fitted energy of Fe, with which that metal's compounds are usually off by 0.1 eV for each of its atoms, and seldom by over 0.3. Alloys and other metal-rich compounds of Fe are left out in r²SCAN+U, and one of them might lower the mixture."]}}